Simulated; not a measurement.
{"formula": "NbO2", "space_group": "I4_1/a", "property": "sound speeds, the Debye temperature, and rough estimates of the thermal conductivity", "method": {"name": "Christoffel's equation for sound, starting from the crystal as relaxed in LAK", "program": "VASP 6.6.1", "run_in": "LAK", "by_quantity": ["Debye temperature, longitudinal speed of sound, transverse speed of sound: LAK, from the elastic constants"], "in_general": "The elastic constants, from strained cells in the ground state's own method, give the speeds and the Debye temperature. Cahill's model gives the conductivity of a glass, and Slack's formula a rough one for the crystal, with no scattering calculated and the anharmonicity guessed from Poisson's ratio. In our test on 51 measured crystals, with r²SCAN's elastic constants, Slack's was typically off by a factor of 2.6, either way. The ground state's own program gives the stresses. Our own scripts fit the elastic constants to them, and apply the published formulas."}, "values": {"longitudinal_sound_speed_of_a_polycrystal_in_km/s": 7.68, "shear_sound_speed_of_a_polycrystal_in_km/s": 3.96, "Debye_mean_of_the_sound_speeds_in_km/s": 4.41, "highest_sound_speed_in_any_direction_in_km/s": 8.02, "lowest_sound_speed_in_any_direction_in_km/s": 3.15, "acoustic_impedance_of_a_polycrystal_in_MRayl": 44.0, "Debye_temperature_from_the_elastic_constants_in_K": 573, "least_lattice_thermal_conductivity_at_300_K_by_Cahill's_model_in_W/(m_K)": 1.28, "lattice_thermal_conductivity_at_300_K_by_Slack's_formula_in_W/(m_K)": 3.8}, "structure": {"origin_choice": 2, "cell": {"a": 13.842, "c": 6.052}, "sites": [["Nb", "16f", 0.1137, 0.125, 0.473], ["Nb", "16f", 0.125, 0.3857, 0.2179], ["O", "16f", 0.0127, 0.3746, -0.0081], ["O", "16f", 0.0248, 0.3753, 0.5009], ["O", "16f", 0.1253, 0.0234, 0.7501], ["O", "16f", 0.1247, 0.0133, 0.2573]], "relaxed_in": "LAK", "starting_structure": "a measured one from the Crystallography Open Database"}, "notes_on_the_results": {"notes": ["Sound, from the elastic constants by VASP's LAK: in a polycrystal 7.68 km/s lengthwise and 3.96 in shear, from a bulk modulus of 218 GPa, a shear modulus of 89.6 GPa and a density of 5.72 g/cm³. Its acoustic impedance is 44.0 MRayl.", "The three waves' speeds in km/s are 8.02, 4.01 and 3.15 along a; 7.97, 4.01 and 4.01 along c. Over all directions they range from 3.15 to 8.02.", "Debye temperature: 573 K, from a mean speed of 4.41 km/s, which is over the single crystal's directions and weights the slowest waves most.", "Cahill's model gives 1.28 W/(m K) at 300 K for the conductivity that its lattice would have as a glass, which is roughly the least that it could have.", "Slack's formula gives 3.8 W/(m K) at 300 K, for 48 atoms in the primitive cell and a Grüneisen parameter of 1.90, which is only guessed from Poisson's ratio, 0.32. No scattering of phonons was calculated."]}, "run_times": {"this_calculation": ["The learned potential PET-OMat, finite-difference Hessian to precondition DFT's relaxation, 5 runs (48 atoms): 15 to 22 s each on 4 vCPUs, summing to 91 s.", "VASP, LAK relaxation in a fixed cell for the elastic constants, 5 runs (48 atoms, 81 k-points): from 11 min (2 steps) to 2.3 h (7 steps) on 32 vCPUs, summing to 6.5 h.", "VASP, LAK single point for the elastic constants (48 atoms, 81 k-points): 23 min on 16 vCPUs (AMD EPYC).", "Together these used 216 vCPU-hours."]}}